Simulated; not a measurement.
{"formula": "La8Si5ON14", "space_group": "P-1", "property": "band gap", "method": {"name": "HSE06, without phonons or spin–orbit coupling, but for the values that name the coupling", "program": "dft", "known_error": "In our tests on 150 semiconductors to which it gave 1 to 4 eV, HSE06 missed the measured gap by 0.3 eV on average, and was up to about 1 eV too narrow in ionic ones."}, "notes": ["Coordinates of k are in the reciprocal axes of the conventional cell."], "values": {"band_gap_eV": 3.4, "gap_type": "direct", "valence_top_at": "Γ", "conduction_bottom_at": "Γ", "least_direct_gap_eV": 3.4, "band_gap_with_spin_orbit_eV": 3.4}, "structure": {"cell": {"a": 5.748, "b": 11.394, "c": 13.475, "alpha": 67.71, "beta": 90, "gamma": 89.14}, "sites": [["La", "2i", 0.1822, 0.3947, 0.4152], ["La", "2i", 0.2384, 0.0819, 0.1562], ["La", "2i", 0.2439, 0.5016, 0.0962], ["La", "2i", 0.2539, 0.8863, 0.5151], ["La", "2i", 0.2596, 0.7118, 0.7993], ["La", "2i", 0.2614, 0.082, 0.6712], ["La", "2i", 0.2961, 0.8147, 0.0403], ["La", "2i", 0.302, 0.4012, 0.7219], ["Si", "2i", 0.168, 0.0937, 0.8932], ["Si", "2i", 0.1921, 0.7213, 0.2941], ["Si", "2i", 0.2329, 0.1642, 0.3489], ["Si", "2i", 0.2342, 0.3352, 0.967], ["Si", "2i", 0.3104, 0.6275, 0.4796], ["O", "2i", 0.2358, 0.3192, 0.2679], ["N", "1a", 0, 0, 0], ["N", "1h", 0.5, 0.5, 0.5], ["N", "2i", 0.0046, 0.0938, 0.312], ["N", "2i", 0.0132, 0.6992, 0.9551], ["N", "2i", 0.0346, 0.852, 0.2124], ["N", "2i", 0.0439, 0.622, 0.4104], ["N", "2i", 0.1926, 0.1538, 0.4787], ["N", "2i", 0.2186, 0.4828, 0.8645], ["N", "2i", 0.2599, 0.6454, 0.5983], ["N", "2i", 0.2794, 0.2181, 0.9162], ["N", "2i", 0.2865, 0.623, 0.2293], ["N", "2i", 0.3845, 0.0026, 0.8695], ["N", "2i", 0.412, 0.7583, 0.3701], ["N", "2i", 0.4765, 0.3239, 0.0471], ["N", "2i", 0.4879, 0.0904, 0.3371]], "relaxed_in": "r²SCAN", "starting_structure": "a calculated one from the Materials Project"}, "ground_state": {"method": "r²SCAN", "program": "dft", "energy_above_hull_meV_per_atom": 0, "band_gap_eV": 2.7, "magnetic_order": "none"}, "notes_on_the_results": {"notes": ["The conduction bands are as low at a point near k = (−0.07, 0.15, 0.24), to within 0.01 eV.", "Spin–orbit coupling doesn't change the gap in r²SCAN on this structure, and so is taken not to change HSE06's."]}, "run_times": {"this_property": ["HSE06 single point with band energies (56 atoms, 8 k-points, bands at 6 k-points): 47 s on 32 vCPUs (AMD EPYC).", "r²SCAN+SOC single point with band energies (56 atoms, 12 k-points, with a search for the band edges over many further k-points): 2.2 min on 16 vCPUs (AMD EPYC).", "Together these used 61 vCPU-minutes.", "Of these, the runs added for a study of the band edges with spin–orbit coupling (methods run: r²SCAN+SOC) used 35 vCPU-minutes.", "A calculation may also rest on runs that weren't added for it."]}}